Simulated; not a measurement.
{"formula": "NaCa3RuO6", "space_group": "R-3c", "property": "magnetocrystalline anisotropy and orbital moments", "method": {"name": "r²SCAN with spin–orbit coupling, in the projected form, by second variation, without the spins' canting", "program": "dft", "known_error": "On insulators with first-row d³ or high-spin d⁵ ions in our tests, it missed the measured anisotropy by up to 0.35 meV per magnetic atom. On eight of those in the DFT code, second variation missed by up to 0.13 meV, which was half of that crystal's measured value, and gave the wrong sign for one with a tiny anisotropy. r²SCAN has no unique form for spins that can tilt. On 60 random magnets with small cells, in the DFT code but with older PAW data and coarser k-meshes, the spin–orbit part in its multicollinear form, which we trust less, differed from the projected form's by a median of 21%, and had the other sign for 6."}, "notes": ["With 4d and 5d ions we have set three insulators against measurements, whose sizes are uncertain by a factor of two or three. For SrRu₂O₆ and NaOsO₃ r²SCAN gave the measured easy axis, but a smaller size, by up to about five times, or fifteen with canting left out. For (NH₄)₂ReF₆, with rubidium standing in for its ammonium, it gave about twice the size that a powder's susceptibility suggests, and the other sign.", "The anisotropy is for 0 K, and includes the dipolar energy. We haven't tested the orbital moments against measurements.", "The remaining notes are on the crystal's structure and ground state.", "r²SCAN can choose the wrong magnetic order, or give one to a crystal that really has none."], "caution": "Some of these results are doubtful; see the notes after them.", "values": {"anisotropy_constant_MJ_per_m3": 0.15, "anisotropy_energy_meV_per_magnetic_atom": 0.13, "easy_axis": "c", "direction_is_clear_of_the_known_error": false, "orbital_moments_μB": {"spins along c": {"Ru": -0.013, "O": 0.004}, "spins along a": {"Ru": -0.01, "O": 0.004}}}, "structure": {"cell": {"a": 9.209, "c": 11.133}, "sites": [["Na", "6a", 0, 0, 0.25], ["Ca", "18e", 0.3557, 0, 0.25], ["Ru", "6b", 0, 0, 0], ["O", "36f", 0.0309, 0.1886, 0.3999]], "relaxed_in": "r²SCAN", "starting_structure": "a calculated one from the Materials Project"}, "ground_state": {"method": "r²SCAN", "program": "dft", "energy_above_hull_meV_per_atom": 0, "magnetic_order": "antiferromagnetic"}, "notes_on_the_results": {"notes": ["In the calculated order, spins are opposed in all of the Ru–Ru pairs at 5.57 Å and in all at 5.63 Å. The real crystal's pattern can be another.", "Spin–orbit coupling is added to the collinear state by second variation. In r²SCAN the spin moments within atomic spheres are Ru ±1.55, O ±0.11 μB. Without spin–orbit coupling, and on a rough k-mesh, the gap is about 1.5 eV.", "The easy axis comes out as c. Spins at right angles to it, along a, cost 0.130 meV per magnetic atom more, so K = 0.153 MJ/m³. In our tests on insulators semilocal functionals have missed by as much as this K, so which direction is easiest is in some doubt.", "In meV per magnetic atom, the energy along a less that along c is made of +0.130 from spin–orbit coupling in second variation and +0.000 from the dipolar fields between the atoms (without a sample's shape). Half the change in each element's spin–orbit energy is Na +0.001, Ca −0.006, Ru +0.144, O +0.003. That splits what two elements cause together equally between them, and would add up to the first part if second order were exact.", "Orbital moments are means over a site's atoms, projected on orthogonalised (Löwdin) atomic orbitals, in second variation, and positive where parallel to the atom's spin.", "The dipolar part is summed over the spin density of the run without spin–orbit coupling. It leaves out each atom's field on itself, taking an atom to be all the points that lie nearest to it.", "In its projected form, r²SCAN sees the spin density only along the direction that is being tested, so a tilt of the spins away from that direction has no exchange field. Symmetry lets the spins cant when they lie along some of these directions. The projected form leaves out the energy of that canting, which can exceed the whole anisotropy, and reverse its sign. Second variation in the multicollinear form, which includes canting but can also give an ion a false anisotropy, above all one of spin ½, would make the whole energy along a less that along c +0.157 meV per magnetic atom, in place of +0.130.", "The finest k-mesh has 256 points, with a smearing of 0.05 eV. The directions are compared by their free energies at that smearing. The PAW data and the cutoff, of 594 eV, are the defaults of the DFT code.", "The remaining notes are on the crystal's structure and ground state.", "Without a U, the gap in r²SCAN of a compound with moments on an open d shell can be several times too narrow.", "The ground state leaves out spin–orbit coupling, which is strong on Ru, and can change or remove the moments, and with them the order and any gap."]}, "run_times": {"this_property": ["r²SCAN single point (22 atoms, 32 k-points, spin-polarised): 30 s on 4 vCPUs (Intel Xeon).", "NumPy and SciPy, dipolar sum over the spin density: 25 s on 4 vCPUs (Intel Xeon).", "r²SCAN single point with force-theorem magnetic anisotropy, continued from the converged state, 3 runs (22 atoms, 32 k-points, spin-polarised): from 87 s to 5.7 min (256-point k-mesh for the non-self-consistent bands) on 4 vCPUs (Intel Xeon), summing to 11 min.", "Together these used 47 vCPU-minutes."]}}